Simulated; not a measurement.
{"formula": "PdGeSeS2", "space_group": "C2/m", "property": "point defect", "of": {"defect": "Ge on Pd's site"}, "method": {"name": "DD-RSH-CAM supercell at one k-point, with the atoms held where r²SCAN+rVV10 left them after a search in PBEsol, and corrected for its size", "program": "VASP 6.6.1, with our DFT code for the band gap and the permittivities, and pydefect 0.10.1 for the correction"}, "notes": ["Charges from +2 to 0 were calculated, in a supercell of 50 atoms whose images lie 10.1 Å apart. There, at one mean-value k-point, away from Γ, VASP relaxed eleven defect structures with PBEsol, and then, with r²SCAN+rVV10, the best at each charge that the defect held. A relaxation stops, often at its first step in the second functional, once it is predicted to gain under 4 meV more in the first or 8 meV in the second, and that gain is counted. One that runs out of steps may have up to 50 meV left. The size correction (after Kumagai and Oba) uses a static permittivity of 6.4 to 11.7 by axis.", "VASP then ran DD-RSH-CAM on three of the defect's structures and on the perfect cell, with the atoms held. Those are the states that were stable in r²SCAN or might become so, and the hybrid hasn't tested any other charge. The valence-band top is the perfect cell's highest level, moved by r²SCAN's step from its k-point to the true top, and the gap of 2.5 eV is DD-RSH-CAM's by our DFT code. DD-RSH-CAM's share of exact exchange falls from 100% at short range to 13% at long range, which is the inverse of the crystal's electronic permittivity, and is half way between at 0.4 Å. Where a band edge is made of d levels whose shell isn't full, DD-RSH-CAM's gap can be far too wide: by 1 to 3 eV in the monoxides from MnO to NiO (Liu et al., 2020, J. Phys.: Condens. Matter 32, 015502). In our tests it is 0.7 eV too wide in TiO₂, whose shell is empty, and in LiCoO₂, whose cobalt has no moment, it is 6.5 eV where HSE06 gives 4.2.", "Only the nearest neighbours are listed, so longer bonds may be left out.", "The remaining notes are on the crystal's structure and ground state.", "The gap in r²SCAN+rVV10 is typically 20 to 30% too narrow, by our tests."], "caution": "Some of these results are doubtful; see the notes after them.", "structure": {"cell": {"a": 14.324, "b": 3.502, "c": 9.364, "beta": 107.33}, "sites": [["Pd", "4i", 0.1174, 0, 0.4823], ["Ge", "4i", 0.4152, 0, 0.1904], ["Se", "4i", 0.4118, 0, 0.7071], ["S", "4i", 0.1294, 0, 0.9646], ["S", "4i", 0.3251, 0, 0.3476]], "relaxed_in": "r²SCAN+rVV10", "starting_structure": "a calculated one from the Open Quantum Materials Database"}, "values": {"host_band_gap_eV": 2.48, "stable_charges": [1, 0], "further_charges_may_be_stable": true, "transition_levels": [{"charges": "+1/0", "above_valence_band_eV": 0.83, "below_conduction_band_eV": 1.65}]}, "ground_state": {"method": "r²SCAN+rVV10", "program": "our DFT code", "energy_above_hull_meV_per_atom": 2, "magnetic_order": "none"}, "notes_on_the_results": {"notes": ["As the Fermi level rises through the gap, the defect's charge goes from +1 to 0. (+1/0) lies 0.83 eV above the valence-band top and 1.65 eV below the conduction-band bottom. No negative state was found to be stable in the gap.", "Counting from the valence-band top, the study from r²SCAN+rVV10's energies, in HSE06's gap of 2.0 eV, has (+1/0) at 0.66 eV. That puts (+1/0) 1.38 eV below HSE06's conduction-band bottom.", "At a charge of +1, with one unpaired electron and 55% of the atoms' spin on one Pd and one Ge, it has 2 S at 2.45 Å, 1 Pd at 2.54 Å and 2 Se at 2.60 to 2.63 Å, where Pd had 2 S at 2.34 Å and 2 Se at 2.44 Å, and lies 0.8 Å off the site. At a charge of 0, it has 2 S at 2.52 Å, 1 Pd at 2.55 Å and 2 Se at 2.67 Å, where Pd had 2 S at 2.34 Å and 2 Se at 2.44 Å, and lies 0.8 Å off the site.", "No run was made at a negative charge, since the search stops where PBEsol shows no level of the defect's own for more electrons, so such a state isn't ruled out."], "on_the_method": {"known_error": "This sort of defect wasn't checked systematically, but donors' levels deeper than 0.1 eV were 0.4 eV from measured ones on average, and anion vacancies' 0.2 eV."}}, "run_times": {"this_property": ["Our DFT code, r²SCAN DFPT permittivity and Born charges with their ground state (10 atoms, 60 k-points, further k-points of its own for the field's response): 25 s on 16 vCPUs (AMD EPYC).", "Our DFT code, RPA@r²SCAN dielectric matrix at one q-point with its ground state (10 atoms, 3 k-points, 935 empty bands, 150 eV screening cutoff): 9 s on 16 vCPUs (AMD EPYC).", "Our DFT code, DD-RSH-CAM single point (10 atoms, 60 k-points): 55 s on 16 vCPUs (AMD EPYC).", "Our DFT code, DD-RSH-CAM's screened stand-in single point with band energies (10 atoms, 60 k-points, bands at 5 k-points): 2.1 min on 16 vCPUs (AMD EPYC).", "Our DFT code, r²SCAN single point, 2 runs (10 atoms): 11 s (60 k-points) and 23 s (225 k-points) on 4 vCPUs (AMD EPYC).", "Our DFT code, r²SCAN single point with band energies (10 atoms, 60 k-points, bands at 104 k-points): 9 s on 16 vCPUs (AMD EPYC).", "Our DFT code, r²SCAN single point with band energies, 2 runs (10 atoms, 60 k-points): 13 s (bands at 26 k-points) and 16 s (bands at 32 k-points) on 4 vCPUs (AMD EPYC).", "Our DFT code, HSE06 single point with band energies (10 atoms, 60 k-points, bands at 5 k-points): 2.2 min on 16 vCPUs (Intel Xeon).", "Our DFT code, r²SCAN single point with band energies (10 atoms, 96 k-points, bands at 4 k-points): 10 s on 4 vCPUs (Intel Xeon).", "Our DFT code, r²SCAN DFPT Γ-point phonons, permittivity and Born charges with their ground state (10 atoms, 60 k-points, further k-points of its own for the field's response): 56 s on 16 vCPUs (Intel Xeon).", "pydefect, finite-size charge corrections, 10 runs: 2 s each on 4 vCPUs (Intel Xeon), summing to 20 s.", "Its runs, timed or not, include those on the perfect crystal, and the semilocal search for the defect's structures."]}}